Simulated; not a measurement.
{"formula": "NbCoGa", "space_group": "P-62m", "property": "electric field gradients and quadrupole couplings", "method": {"name": "r²SCAN", "program": "dft", "known_error": "In our tests on 74 crystals, none a known magnet or with a U, 83 quadrupole couplings lay typically 10% from the measured ones, but small ones can be far off, and in four salts with nearly degenerate d orbitals Fe's Mössbauer splittings were mostly 1.6 to 3 times too large."}, "notes": ["The gradients are for atoms at rest. Vzz is the tensor's principal value of largest size. A coupling is the size of eQVzz/h, for the isotope's tabulated quadrupole moment Q (Stone, IAEA, INDC(NDS)-0833, 2021). A site's number counts its element's sites in the structure's order.", "The gradients are those of the magnetic state, whose order, uneven filling of the orbitals or slight distortion can give a site a gradient or an asymmetry that the structure's symmetry forbids. Where it makes a site's atoms differ, the largest is given. An NQR line leaves out the hyperfine field of that order, which would split it.", "The remaining notes are on the crystal's structure and ground state.", "r²SCAN puts the magnetic metals Cr, Fe and Co too low in energy beside many of their compounds, so one that has been made can seem unstable, most of all where that element is among its competing phases.", "r²SCAN can give a metal moments that are too large, or that the real one lacks, and can choose the wrong order."], "caution": "Some of these results are doubtful; see the notes after them.", "values": {"sites": {"Nb": {"Vzz_1e21_V_per_m2": -7.09, "asymmetry": 0.9, "isotope": "93Nb", "quadrupole_coupling_size_MHz": 54.9, "highest_NQR_line_MHz": 8.52}, "Co1": {"Vzz_1e21_V_per_m2": 7.15, "asymmetry": 0.0, "isotope": "59Co", "quadrupole_coupling_size_MHz": 72.6, "highest_NQR_line_MHz": 15.6}, "Co2": {"Vzz_1e21_V_per_m2": 5.28, "asymmetry": 0.0, "isotope": "59Co", "quadrupole_coupling_size_MHz": 53.6, "highest_NQR_line_MHz": 11.5}, "Ga": {"Vzz_1e21_V_per_m2": 5.73, "asymmetry": 0.26, "Vzz_axis": "along c", "isotope": "69Ga", "quadrupole_coupling_size_MHz": 23.7, "highest_NQR_line_MHz": 12.0}}}, "structure": {"cell": {"a": 6.924, "c": 3.061}, "sites": [["Nb", "3f", 0.3866, 0, 0], ["Co", "1a", 0, 0, 0], ["Co", "2d", "1/3", "2/3", 0.5], ["Ga", "3g", 0.7245, 0, 0.5]], "relaxed_in": "r²SCAN", "starting_structure": "a calculated one from the Alexandria database"}, "ground_state": {"method": "r²SCAN", "program": "dft", "energy_above_hull_meV_per_atom": 56, "magnetic_order": "ferromagnetic"}, "notes_on_the_results": {"notes": ["By Löwdin's projections, Ga's p orbital along the axis of Vzz holds 0.77 electrons, and the two across it 0.90 each on average. These counts move charge from anions to cations, so they compare only between sites with like neighbours, and to about 0.03 electron. In our tests an imbalance of under 0.2 electron followed the gradient poorly.", "At Nb, Co1 and Co2, a coarser mesh of k-points may change the gradient by up to a quarter, or by 0.04 × 10²¹ V/m² where it is small.", "Where the asymmetry is near 1, Vzz's sign and axis say little."]}, "run_times": {"this_property": ["r²SCAN single point with electric field gradients, 2 runs (9 atoms, spin-polarised): 66 s (1,701 k-points) and 1.9 min (3,888 k-points) on 16 vCPUs (AMD EPYC).", "r²SCAN single point (9 atoms, 784 k-points, spin-polarised): 2.1 min on 4 vCPUs (AMD EPYC).", "Together these used 57 vCPU-minutes."]}}